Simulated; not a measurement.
{"formula": "SrCu4Au8", "space_group": "I4/mmm", "property": "orbital make-up of the electronic states", "method": {"name": "r²SCAN, with Löwdin's projections of the states", "program": "our DFT code", "known_error": "In our tests on 61 crystals, our DFT code and VASP agreed within 0.05 eV on a centre and 1 point on a share nine times in ten, but another choice of orbitals often changes a share by 10 to 60% of itself, and typically moves a centre by 0.1 eV, or by 0.3 for an early metal's d and 0.7 for a metal's p."}, "notes": ["Our DFT code projects the states on free atoms' orbitals, made orthogonal by Löwdin's method, and our own script averages over energy, so counts and shares are approximate.", "A shell's centre is the mean energy of the middle 80% of its filled states, over all its element's atoms, and its marks are the means around their 10% and 90% points. Its count includes its share of the bonds, so a formally empty shell has one too.", "Energies are from the Fermi level, and states are counted down to −12 eV. A shell may have gaps between its marks, so its centre is a mean and needn't be a level. Weight in a distant band can pull a mark far out, and the centre too.", "Densities of states are of both spins, and are converged to about 5%, except beside narrow peaks and in dips. Those at the Fermi level are averaged over about 0.1 eV, so beside a steep edge they take in its tail.", "The empty d shell of Sr is projected on for the shares, and not for the counts.", "The d shell of Sr is wide enough to take in part of the neighbours' states, so its weight at the Fermi level can be too high.", "These states are calculated without spin–orbit coupling, which would split Au 5d."], "caution": "Some of these results are doubtful; see the notes after them.", "values": {"filled_shells": {"Cu 3d": {"electrons_per_atom": 9.8, "centre_eV": -2.56, "lower_mark_eV": -4.4, "upper_mark_eV": -1.7}, "Au 5d": {"electrons_per_atom": 9.8, "centre_eV": -4.48, "lower_mark_eV": -6.1, "upper_mark_eV": -2.4}}, "states_at_the_fermi_level_per_eV_per_atom": 0.25, "mean_states_per_eV_per_atom_in_ranges_from_the_fermi_level": {"−1.5 to 0 eV": 0.31, "−0.3 to 0 eV": 0.25, "0 to 0.3 eV": 0.25, "0 to 1.5 eV": 0.28}, "shares_at_the_fermi_level_percent": {"Au 5d": 16, "Cu 3d": 12, "Sr 4d": 8, "the rest": 64}, "states_at_the_fermi_level_per_eV_per_atom_of_its_element": {"Sr 4d": 0.25, "Cu 3d": 0.097, "Au 5d": 0.065}}, "structure": {"cell": {"a": 9.142, "c": 5.291}, "sites": [["Sr", "2a", 0, 0, 0], ["Cu", "8f", 0.25, 0.25, 0.25], ["Au", "8i", 0.3412, 0, 0], ["Au", "8j", 0.2772, 0.5, 0]], "relaxed_in": "r²SCAN", "starting_structure": "a calculated one from the Alexandria database"}, "ground_state": {"method": "r²SCAN", "program": "our DFT code", "energy_above_hull_meV_per_atom": 5, "magnetic_order": "none"}, "notes_on_the_results": {"notes": ["Within 1.5 eV of the Fermi level the density of states, per eV and atom and averaged over about 0.1 eV, is highest (0.54) at the lower end of that range. Within 1.5 eV of the Fermi level it is lowest (0.25) at the Fermi level.", "The rest of the states lies in shells that aren't named, such as most elements' outer s, or in no orbital, as between the atoms. At the Fermi level it is so large that the named shells are a poor description. Most metals' empty p shells aren't projected on, so their neighbours' counts and shares take in part of that weight."]}, "run_times": {"this_property": ["Our DFT code, r²SCAN single point with density of states, 2 runs (13 atoms, 8×8×8 k-mesh, 14×14×14 k-mesh for the density of states): 37 to 54 s each on 16 vCPUs.", "Of these, the runs added for the analysis of the shells (methods run: r²SCAN) used 9.9 vCPU-minutes.", "Of these, the runs added for the analysis of the Fermi level (methods run: r²SCAN) used 14 vCPU-minutes.", "A calculation may also rest on runs that weren't added for it."]}}